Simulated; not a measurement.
{"formula": "Ba3Pd8Ag", "space_group": "R3m", "property": "orbital make-up of the electronic states", "method": {"name": "r²SCAN, with Löwdin's projections of the states", "program": "our DFT code", "known_error": "In our tests on 61 crystals, our DFT code and VASP agreed within 0.05 eV on a centre and 1 point on a share nine times in ten, but another choice of orbitals often changes a share by 10 to 60% of itself, and typically moves a centre by 0.1 eV, or by 0.3 for an early metal's d and 0.7 for a metal's p."}, "notes": ["Our DFT code projects the states on free atoms' orbitals, made orthogonal by Löwdin's method, and our own script averages over energy, so counts and shares are approximate.", "A shell's centre is the mean energy of the middle 80% of its filled states, over all its element's atoms, and its marks are the means around their 10% and 90% points. Its count includes its share of the bonds, so a formally empty shell has one too.", "Energies are from the Fermi level, and states are counted down to −12 eV, or −17 for Ba 5p. A shell may have gaps between its marks, so its centre is a mean and needn't be a level. Weight in a distant band can pull a mark far out, and the centre too.", "Densities of states are of both spins, and are converged to about 5%, except beside narrow peaks and in dips. Those at the Fermi level are averaged over about 0.1 eV, so beside a steep edge they take in its tail.", "The rest of the states lies in shells that aren't named, such as most elements' outer s, or in no orbital, as between the atoms. Most metals' empty p shells aren't projected on, so their neighbours' counts and shares take in part of that weight.", "The empty d shell of Ba is projected on for the shares, and not for the counts.", "The d shell of Ba is wide enough to take in part of the neighbours' states, so its weight at the Fermi level can be too high.", "These states are calculated without spin–orbit coupling, which would split Ba 5p."], "values": {"filled_shells": {"Ba 5p": {"electrons_per_atom": 5.9, "centre_eV": -13.21, "lower_mark_eV": -14.0, "upper_mark_eV": -11.7}, "Pd 4d": {"electrons_per_atom": 9.5, "centre_eV": -2.31, "lower_mark_eV": -3.8, "upper_mark_eV": -1.0}, "Ag 4d": {"electrons_per_atom": 9.9, "centre_eV": -4.39, "lower_mark_eV": -4.6, "upper_mark_eV": -3.0}}, "states_at_the_fermi_level_per_eV_per_atom": 0.5, "mean_states_per_eV_per_atom_in_ranges_from_the_fermi_level": {"−1.5 to 0 eV": 1.31, "−0.3 to 0 eV": 0.49, "0 to 0.3 eV": 0.47, "0 to 1.5 eV": 0.29}, "shares_at_the_fermi_level_percent": {"Pd 4d": 78, "Ba 5d": 9, "the rest": 14}, "states_at_the_fermi_level_per_eV_per_atom_of_its_element": {"Ba 5d": 0.17, "Pd 4d": 0.58, "Ag 4d": 0.013}}, "structure": {"cell": {"a": 5.603, "c": 27.18}, "sites": [["Ba", "3a", 0, 0, 0], ["Ba", "3a", 0, 0, 0.1285], ["Ba", "3a", 0, 0, 0.5139], ["Pd", "3a", 0, 0, 0.3165], ["Pd", "3a", 0, 0, 0.8169], ["Pd", "9b", 0.1669, 0.8331, 0.3984], ["Pd", "9b", 0.1665, 0.8335, 0.9021], ["Ag", "3a", 0, 0, 0.6404]], "relaxed_in": "r²SCAN", "starting_structure": "a calculated one from the Alexandria database"}, "ground_state": {"method": "r²SCAN", "program": "our DFT code", "energy_above_hull_meV_per_atom": 51, "magnetic_order": "none"}, "notes_on_the_results": {"notes": ["Within 1.5 eV of the Fermi level the density of states, per eV and atom and averaged over about 0.1 eV, is highest (3.52) at −1.40 eV. Within 1.5 eV of the Fermi level it is lowest (0.078) at +0.70 eV."]}, "run_times": {"this_property": ["Our DFT code, r²SCAN single point with density of states, 2 runs (12 atoms, 8×8×8 k-mesh, 14×14×14 k-mesh for the density of states): 3.3 to 3.6 min each on 16 vCPUs (Intel Xeon).", "Of these, the runs added for the analysis of the shells (methods run: r²SCAN) used 58 vCPU-minutes.", "Of these, the runs added for the analysis of the Fermi level (methods run: r²SCAN) used 52 vCPU-minutes.", "A calculation may also rest on runs that weren't added for it."]}}